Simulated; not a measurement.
{"formula": "TbB3O6", "space_group": "C2/c", "property": "refractive index and optical absorption", "method": {"name": "r²SCAN by independent particles, moved to HSE06's gap, without excitons, local fields, phonons or spin–orbit coupling", "program": "our DFT code"}, "notes": ["The 4f electrons of Tb are held in the core, so every transition from or to them is missing, and the real crystal can absorb light below these onsets.", "The onsets share the error of HSE06's gap. In our tests on 19 crystals other than halides to which it gave over 6 eV, HSE06 missed the measured gap, mostly an edge of absorption, by 0.65 eV on average, and was usually too narrow.", "Coordinates of k are in the reciprocal axes of the conventional cell.", "The remaining notes are on the crystal's structure and ground state.", "A real form can lie above another if it is made at high pressure or temperature. DFT can also misrank two forms, as r²SCAN puts rutile above anatase, and hcp Co above bcc.", "Tb is calculated as trivalent, with its 4f electrons held in the core, so their moment and levels are left out. Its PAW file is pslibrary's, regenerated with an added f projector that was set by agreement with VASP.", "Tb's filled 4f level can really lie above the anions' bands, and narrow the gap greatly.", "The gap in r²SCAN is usually too narrow, unless a real 4f level lies inside it."], "caution": "The crystal's structure or ground state is in some doubt; see the notes after the results.", "structure": {"cell": {"a": 9.613, "b": 7.992, "c": 6.178, "beta": 126.03}, "sites": [["Tb", "4e", 0, 0.2019, 0.25], ["B", "4e", 0, 0.7799, 0.25], ["B", "8f", 0.225, 0.4367, 0.0898], ["O", "8f", 0.1011, 0.3135, 0.997], ["O", "8f", 0.1045, 0.1094, 0.7055], ["O", "8f", 0.2005, 0.4061, 0.5061]], "relaxed_in": "r²SCAN", "starting_structure": "a measured one from the Crystallography Open Database"}, "values": {"refractive_index_at_long_wavelengths": 1.73, "electronic_permittivity": 3.0, "refractive_index_at_589_nm": 1.75, "refractive_index_at_589_nm_by_polarisation": {"at 16° from c": 1.71, "at 52° from a": 1.76, "along b": 1.78}, "birefringence_at_long_wavelengths": 0.068, "birefringence_at_589_nm": 0.071, "abbe_number": 73, "onset_of_direct_absorption_at_1_per_μm_eV": 7.76, "onset_above_band_gap_eV": 0.21, "onset_of_direct_absorption_at_10_per_μm_eV": 8.42, "direct_absorption_at_589_nm_per_μm": 0, "efficiency_of_an_ideal_solar_cell_0.5_μm_thick_by_direct_absorption_percent": 0.0}, "ground_state": {"method": "r²SCAN", "program": "our DFT code", "energy_above_hull_meV_per_atom": 25, "magnetic_order_without_4f_moments": "none"}, "notes_on_the_results": {"notes": ["Every transition is moved up by 1.18 eV, which makes the least direct gap 7.69 eV, as in HSE06. The band gap in HSE06 is 7.55 eV, and without phonons nothing is absorbed between the two.", "The transition across r²SCAN's least direct gap, at a point near k = (0, 0.47, 0), is weak: its Kane energy 2|p|²/m is 0.14 eV, as a mean over polarisations. The first transition at that point whose mean Kane energy is 1 eV or more lies 1.28 eV higher.", "Some polarisation reaches 1 per μm at 7.70 eV, and at 8.10 eV all of them do, a spread of 0.40 eV. The first polarisation lies nearly perpendicular to the ab plane and the last at 22° from a, 59° apart.", "Up to 15 eV, the mean ε₂, smoothed, has a peak of 4.3 at 10.4 eV.", "The remaining notes are on the crystal's structure and ground state.", "The crystal lies 25 meV per atom above another structure of this formula, one from the Materials Project in space group Pnma."], "on_the_method": {"known_error": "We have no test with 4f electrons held in the core, and in our tests on 54 other crystals with direct gaps over 1.2 eV, it missed the refractive index measured below the gap by 3% on average."}}, "run_times": {"this_property": ["Our DFT code, HSE06 single point with band energies (20 atoms, 3×3×3 k-mesh, bands at 7 k-points): 37 s on 16 vCPUs (AMD EPYC).", "Our DFT code, r²SCAN single point with independent-particle optics, 2 runs (20 atoms, 105 k-points): 21 s (1 k-point for the optics, 48 empty bands) and 6.4 min (64 empty bands) on 4 vCPUs (AMD EPYC).", "Together these used 37 vCPU-minutes."]}}